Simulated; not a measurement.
{"material": "amorphous Sc₀.₈Ti₀.₂O₁.₆ on monolayer MoTe₂", "family": "amorphous insulators on monolayer channels", "design": {"channel": "MoTe2", "host": "Sc", "guest": "Ti", "share": 0.2, "nitrogen": 0}, "what": "one periodic stack of amorphous Sc₀.₈Ti₀.₂O₁.₆ and monolayer MoTe₂, with two interfaces", "formula": "Mo12Sc44Ti11H8O92Te24", "method": "A stack is periodic, with one perfect trigonal prismatic sheet of 12 formula units between the two faces of a film of the insulator. The film was melted and quenched alone by the learned potential PET-MAD, with every mass set to 25 u, and four hydrogens on each face, which extra anions balance (two H₂O in an oxide). Restraints kept it within 21 Å, the anions apart, and each hydrogen on an anion near its face. That potential, with D3's dispersion, laid the sheet on the film and set the stack's height. Then r²SCAN+rVV10 relaxed its atoms for up to about eight steps at Γ, and r²SCAN at one other k-point lined up the sheet and the film's middle by the potentials at their atoms. The insulator's edges are medians over 6 cells of the glass alone, which PET-MAD quenched and r²SCAN relaxed. They are from PBE0 with 1/ε∞ of exact exchange, in one snapshot of PET-MAD's zero-point and 300 K vibrations. The sheet is cut from the 2H crystal, as r²SCAN+rVV10 relaxes that. Its edges are the free sheet's in HSE06, each moved as spin–orbit coupling moves r²SCAN's. The code is our DFT code, but for the crystal, the spin–orbit shifts and the glass's ε∞, which are VASP's.", "check_against_measurements": {"summary": "This method failed its check, against 20 barriers for holes by photoemission on MoS₂ and WS₂ of one or more layers. A change of insulator was 1.31 eV off (root mean square), where 0.5 was allowed and predicting no change gives 1.28. The values were 1.0 eV off, and the worst, one each of TiO₂ and ZnO, 2.5 eV. Three changes of channel on silica were 0.95 eV off, against 0.57. Six conduction edges by internal photoemission were from 0.4 eV too low to 1.4 eV too high. These figures are from before hydrogen was tethered to the anions in the melt. The channel's gap, which the barrier for electrons subtracts, is unchecked, as are the density, the permittivity and the bonds.", "properties": {}}, "caveats": ["The barriers rest on the dipoles of the film's faces, which the potential and the assumed amount of hydrogen set, and the standard errors leave that out. The potential feels no long-range field, and nothing keeps a film unpolarised. So a stack's barriers are for the film's middle, between faces whose own can differ by 2 eV. An insulator that is grown on a sheet may meet it quite differently, and its screening of the sheet's gap isn't included.", "A stack has a gap if r²SCAN gives it over 0.3 eV at its one k-point. The others are averaged in, and the mean is unsound if they are the majority.", "By our own rule, a cell is partly crystallised if its cations' strongest Bragg peak is over half a perfect crystal's. Glassy ones have 0.15 to 0.4 of it, and some lie between.", "The hybrid's gaps of these glasses can miss those of real films by about 2 eV either way. Silica's is 9.9 eV against a measured 8.9 (Afanas'ev and Stesmans, 2000).", "The quick quench leaves defects in some films, such as molecules of water, or silicon with under four anions."], "this_stack": {"electron_barrier_ev": 2.208, "hole_barrier_ev": 1.953, "r2scan_gap_at_one_k_point_ev": 1.499}, "mean_of_all_stacks": {"electron_barrier_ev": 1.761, "hole_barrier_ev": 2.401, "percent_with_a_gap": 100.0}, "partly_crystallised": false, "strongest_bragg_peak_of_the_cations": 0.41, "closest_pair_across_without_hydrogen": {"atoms": "Te–O", "angstrom": 2.78}, "hydrogens_on_no_anion": 0, "quench_ps": 13.8, "structure_from_learned_potential": {"lattice_angstrom": [[12.271, 0.0, 0.0], [-6.135, 10.627, 0.0], [0.0, 0.0, 22.535]], "sites_fractional": [["Mo", 0.1705, 0.625, 0.0886], ["Te", 0.8362, 0.2916, 0.0091], ["Te", 0.8412, 0.2946, 0.1667], ["Mo", 0.3379, 0.9558, 0.0915], ["Te", 0.0028, 0.6246, 0.0089], ["Te", 0.0044, 0.6236, 0.1697], ["Mo", 0.1686, 0.1223, 0.0895], ["Te", 0.8382, 0.7916, 0.0095], ["Te", 0.8377, 0.7929, 0.1703], ["Mo", 0.3367, 0.4586, 0.0882], ["Te", 0.0041, 0.123, 0.0085], ["Te", 0.0042, 0.126, 0.1689], ["Mo", 0.5036, 0.7915, 0.0892], ["Te", 0.1708, 0.4588, 0.008], ["Te", 0.1705, 0.4586, 0.1674], ["Mo", 0.504, 0.2924, 0.0897], ["Te", 0.1717, 0.9535, 0.0131], ["Te", 0.1702, 0.957, 0.1702], ["Mo", 0.6714, 0.6261, 0.0901], ["Te", 0.3361, 0.2894, 0.01], ["Te", 0.3353, 0.2903, 0.1678], ["Mo", 0.8381, 0.9588, 0.0895], ["Te", 0.5055, 0.6259, 0.0093], ["Te", 0.5032, 0.6248, 0.1684], ["Mo", 0.6711, 0.1254, 0.0895], ["Te", 0.3381, 0.7924, 0.0093], ["Te", 0.337, 0.7886, 0.1698], ["Mo", 0.8369, 0.4596, 0.0891], ["Te", 0.503, 0.1238, 0.0115], ["Te", 0.5034, 0.1262, 0.1687], ["Mo", 0.0028, 0.7893, 0.0909], ["Te", 0.6691, 0.4589, 0.0104], ["Te", 0.6703, 0.4585, 0.1695], ["Mo", 0.0053, 0.2915, 0.0877], ["Te", 0.6708, 0.9589, 0.0096], ["Te", 0.6705, 0.958, 0.1687], ["Sc", 0.6746, 0.7131, 0.7049], ["O", 0.4584, 0.2076, 0.8829], ["Sc", 0.2118, 0.3234, 0.7779], ["O", 0.338, 0.4296, 0.6021], ["Sc", 0.0986, 0.9939, 0.7258], ["Sc", 0.3836, 0.2122, 0.7402], ["O", 0.5163, 0.6942, 0.35], ["O", 0.495, 0.908, 0.8006], ["Sc", 0.7928, 0.7692, 0.8256], ["Sc", 0.6658, 0.8079, 0.5381], ["O", 0.3005, 0.7555, 0.7336], ["Sc", 0.8714, 0.4379, 0.6263], ["Ti", 0.3474, 0.9059, 0.7779], ["Sc", 0.1763, 0.4545, 0.5836], ["O", 0.3081, 0.3163, 0.7054], ["O", 0.3503, 0.8632, 0.6276], ["O", 0.2918, 0.2147, 0.406], ["O", 0.8534, 0.4959, 0.7701], ["O", 0.3537, 0.355, 0.8357], ["O", 0.8985, 0.3537, 0.3341], ["O", 0.9081, 0.081, 0.3653], ["O", 0.5282, 0.0867, 0.5099], ["Sc", 0.9888, 0.2793, 0.3839], ["O", 0.0435, 0.9582, 0.4174], ["O", 0.2736, 0.8984, 0.8479], ["O", 0.1241, 0.6243, 0.3467], ["O", 0.4169, 0.2997, 0.311], ["O", 0.0906, 0.0659, 0.5798], ["O", 0.5615, 0.3421, 0.783], ["O", 0.0996, 0.1985, 0.8511], ["O", 0.0805, 0.3729, 0.7483], ["O", 0.2439, 0.1097, 0.7916], ["O", 0.7945, 0.1147, 0.523], ["Sc", 0.7386, 0.503, 0.4633], ["O", 0.0856, 0.2736, 0.6127], ["O", 0.0224, 0.4298, 0.4396], ["O", 0.8767, 0.1654, 0.7931], ["Sc", 0.3474, 0.5276, 0.3676], ["O", 0.6313, 0.8154, 0.4463], ["O", 0.8168, 0.5096, 0.5476], ["O", 0.259, 0.4701, 0.5003], ["O", 0.3912, 0.8689, 0.3669], ["Sc", 0.2809, 0.1797, 0.8732], ["O", 0.3139, 0.4342, 0.2864], ["O", 0.7399, 0.397, 0.8835], ["O", 0.3154, 0.0086, 0.4485], ["Sc", 0.6851, 0.0468, 0.8063], ["O", 0.8492, 0.9331, 0.5025], ["O", 0.137, 0.8574, 0.759], ["O", 0.3405, 0.5245, 0.7655], ["Sc", 0.2109, 0.0233, 0.3866], ["O", 0.7481, 0.2771, 0.5665], ["O", 0.2726, 0.9897, 0.5619], ["Sc", 0.7795, 0.6452, 0.5845], ["Sc", 0.9024, 0.8055, 0.4593], ["Ti", 0.9683, 0.0844, 0.8118], ["Ti", 0.3582, 0.6498, 0.5005], ["Sc", 0.3775, 0.1538, 0.5118], ["Sc", 0.0877, 0.9039, 0.5918], ["O", 0.2494, 0.0853, 0.6719], ["O", 0.6688, 0.0334, 0.7138], ["O", 0.6188, 0.9903, 0.3948], ["O", 0.6204, 0.111, 0.8787], ["Sc", 0.9789, 0.2236, 0.685], ["Sc", 0.2993, 0.8461, 0.5361], ["O", 0.7197, 0.6637, 0.4877], ["O", 0.5662, 0.102, 0.6271], ["Sc", 0.175, 0.5646, 0.7661], ["O", 0.5405, 0.3429, 0.4896], ["O", 0.2699, 0.6596, 0.5619], ["O", 0.6002, 0.7038, 0.803], ["O", 0.7914, 0.9551, 0.8539], ["O", 0.4921, 0.6466, 0.5315], ["Sc", 0.9739, 0.7023, 0.717], ["Sc", 0.7257, 0.2446, 0.3719], ["O", 0.6301, 0.9288, 0.5874], ["Sc", 0.6116, 0.3403, 0.5789], ["Sc", 0.4985, 0.3387, 0.3934], ["O", 0.0521, 0.1371, 0.7368], ["Sc", 0.7831, 0.0162, 0.4369], ["O", 0.1716, 0.8574, 0.3468], ["O", 0.0065, 0.4609, 0.5658], ["O", 0.0276, 0.2176, 0.4791], ["O", 0.8147, 0.8003, 0.3766], ["Ti", 0.5047, 0.8137, 0.3985], ["Sc", 0.4528, 0.4591, 0.5301], ["O", 0.8401, 0.586, 0.6566], ["O", 0.1469, 0.0911, 0.3123], ["Sc", 0.905, 0.3485, 0.7779], ["Sc", 0.9568, 0.5083, 0.3874], ["Sc", 0.6414, 0.6622, 0.4014], ["Sc", 0.9558, 0.9621, 0.3433], ["Sc", 0.457, 0.7301, 0.7754], ["Sc", 0.7031, 0.4807, 0.7261], ["O", 0.1246, 0.7397, 0.592], ["O", 0.8188, 0.1948, 0.4239], ["O", 0.0739, 0.6141, 0.697], ["O", 0.4323, 0.8305, 0.4825], ["Sc", 0.6616, 0.1922, 0.699], ["Sc", 0.3962, 0.5213, 0.6795], ["Sc", 0.4804, 0.0277, 0.4233], ["O", 0.324, 0.6531, 0.4138], ["O", 0.5412, 0.194, 0.3848], ["O", 0.5578, 0.5212, 0.7184], ["Ti", 0.2258, 0.7012, 0.6493], ["O", 0.7697, 0.894, 0.7281], ["O", 0.9217, 0.6343, 0.4403], ["O", 0.5136, 0.7167, 0.6915], ["Ti", 0.261, 0.2593, 0.326], ["O", 0.8628, 0.3032, 0.6871], ["Sc", 0.2074, 0.3002, 0.4602], ["Ti", 0.1116, 0.8879, 0.8429], ["O", 0.7031, 0.2263, 0.7864], ["Sc", 0.5109, 0.5052, 0.8078], ["O", 0.656, 0.5052, 0.3852], ["O", 0.1807, 0.3401, 0.3729], ["O", 0.2969, 0.2621, 0.5238], ["O", 0.6745, 0.1477, 0.2873], ["O", 0.4362, 0.4767, 0.4243], ["O", 0.2999, 0.6605, 0.8356], ["O", 0.9786, 0.9316, 0.805], ["Sc", 0.3813, 0.0406, 0.6393], ["O", 0.7864, 0.3796, 0.4353], ["O", 0.1694, 0.7371, 0.4687], ["O", 0.2409, 0.5561, 0.6617], ["O", 0.4319, 0.2188, 0.5988], ["O", 0.4297, 0.0644, 0.7331], ["O", 0.8027, 0.6823, 0.7544], ["O", 0.725, 0.7691, 0.6168], ["Sc", 0.0125, 0.6333, 0.5224], ["Sc", 0.9569, 0.0997, 0.5521], ["O", 0.9545, 0.7707, 0.5402], ["Sc", 0.8801, 0.312, 0.498], ["O", 0.0288, 0.4976, 0.8308], ["O", 0.9687, 0.7344, 0.861], ["O", 0.6726, 0.5827, 0.8644], ["O", 0.6736, 0.351, 0.6647], ["O", 0.5984, 0.4974, 0.5853], ["Ti", 0.6094, 0.2649, 0.848], ["Ti", 0.7148, 0.9467, 0.6645], ["O", 0.863, 0.0694, 0.6357], ["Ti", 0.2275, 0.748, 0.3918], ["Sc", 0.9049, 0.5475, 0.8532], ["O", 0.0005, 0.8526, 0.6686], ["Sc", 0.2473, 0.2297, 0.6155], ["Ti", 0.6463, 0.0907, 0.5601], ["O", 0.1441, 0.0056, 0.8977], ["H", 0.7369, 0.1935, 0.2567], ["H", 0.593, 0.1172, 0.269], ["H", 0.1495, 0.8215, 0.3078], ["H", 0.3885, 0.4606, 0.2628], ["H", 0.5427, 0.0492, 0.8969], ["H", 0.6871, 0.5227, 0.886], ["H", 0.7875, 0.9655, 0.8963], ["H", 0.2794, 0.6585, 0.8766]]}, "structure_after_r2scan": {"lattice_angstrom": [[12.271, 0.0, 0.0], [-6.135, 10.627, 0.0], [0.0, 0.0, 22.535]], "sites_fractional": [["Mo", 0.1203, 0.5579, 0.0862], ["Te", 0.7931, 0.2309, 0.0071], ["Te", 0.7939, 0.2306, 0.1605], ["Mo", 0.2873, 0.8952, 0.0886], ["Te", 0.9561, 0.5637, 0.0064], ["Te", 0.9555, 0.5598, 0.1674], ["Mo", 0.119, 0.0552, 0.0874], ["Te", 0.7912, 0.73, 0.0081], ["Te", 0.7883, 0.7301, 0.1659], ["Mo", 0.2892, 0.4017, 0.0861], ["Te", 0.959, 0.0613, 0.0058], ["Te", 0.9563, 0.0616, 0.1672], ["Mo", 0.4601, 0.7319, 0.0852], ["Te", 0.1247, 0.3974, 0.004], ["Te", 0.1241, 0.3964, 0.1676], ["Mo", 0.4602, 0.2302, 0.0874], ["Te", 0.121, 0.8898, 0.0082], ["Te", 0.1216, 0.8933, 0.1695], ["Mo", 0.6216, 0.5598, 0.0863], ["Te", 0.289, 0.2289, 0.0109], ["Te", 0.2889, 0.2303, 0.1646], ["Mo", 0.7891, 0.8993, 0.0862], ["Te", 0.4581, 0.5641, 0.0051], ["Te", 0.4594, 0.5666, 0.1645], ["Mo", 0.6206, 0.0595, 0.0851], ["Te", 0.2886, 0.7297, 0.0076], ["Te", 0.2896, 0.726, 0.1658], ["Mo", 0.7884, 0.3995, 0.0856], ["Te", 0.4519, 0.0599, 0.0072], ["Te", 0.4567, 0.0619, 0.1666], ["Mo", 0.9578, 0.7279, 0.0887], ["Te", 0.6207, 0.3949, 0.0059], ["Te", 0.6238, 0.3965, 0.1678], ["Mo", 0.9651, 0.2306, 0.0855], ["Te", 0.6238, 0.8975, 0.0043], ["Te", 0.6228, 0.8975, 0.1664], ["Sc", 0.6919, 0.737, 0.7047], ["O", 0.475, 0.2224, 0.8802], ["Sc", 0.2267, 0.3442, 0.7768], ["O", 0.3504, 0.4485, 0.603], ["Sc", 0.1141, 0.0082, 0.7267], ["Sc", 0.394, 0.2326, 0.7466], ["O", 0.5243, 0.7058, 0.35], ["O", 0.5092, 0.9287, 0.8028], ["Sc", 0.8129, 0.786, 0.8263], ["Sc", 0.6752, 0.8233, 0.5406], ["O", 0.3197, 0.7779, 0.7346], ["Sc", 0.8797, 0.4465, 0.6263], ["Ti", 0.3623, 0.9252, 0.7775], ["Sc", 0.1876, 0.4706, 0.5861], ["O", 0.3203, 0.3361, 0.7045], ["O", 0.3619, 0.8836, 0.6275], ["O", 0.2986, 0.2237, 0.4098], ["O", 0.8675, 0.5176, 0.7698], ["O", 0.38, 0.3536, 0.8207], ["O", 0.9029, 0.366, 0.3315], ["O", 0.9204, 0.0941, 0.3674], ["O", 0.5337, 0.1015, 0.5144], ["Sc", 0.9947, 0.2931, 0.3783], ["O", 0.0538, 0.9682, 0.4195], ["O", 0.2817, 0.8971, 0.8489], ["O", 0.1358, 0.6358, 0.347], ["O", 0.4211, 0.3073, 0.3132], ["O", 0.0973, 0.0802, 0.5832], ["O", 0.5871, 0.3286, 0.7711], ["O", 0.1265, 0.2205, 0.8513], ["O", 0.0984, 0.3952, 0.7492], ["O", 0.2556, 0.1031, 0.7956], ["O", 0.7963, 0.1214, 0.5206], ["Sc", 0.7478, 0.5147, 0.4629], ["O", 0.0981, 0.2904, 0.6169], ["O", 0.0318, 0.4408, 0.4357], ["O", 0.8995, 0.182, 0.7887], ["Sc", 0.3543, 0.5388, 0.3669], ["O", 0.6387, 0.827, 0.4473], ["O", 0.8239, 0.5202, 0.5467], ["O", 0.2668, 0.4863, 0.5017], ["O", 0.402, 0.882, 0.3672], ["Sc", 0.2949, 0.191, 0.8734], ["O", 0.3151, 0.4357, 0.2872], ["O", 0.7534, 0.415, 0.8828], ["O", 0.3223, 0.0137, 0.4516], ["Sc", 0.7068, 0.0635, 0.8075], ["O", 0.8578, 0.9454, 0.5041], ["O", 0.1504, 0.8698, 0.7588], ["O", 0.3598, 0.5451, 0.7693], ["Sc", 0.2214, 0.0328, 0.3885], ["O", 0.7636, 0.2915, 0.5648], ["O", 0.2791, 0.0065, 0.5632], ["Sc", 0.7878, 0.6549, 0.5842], ["Sc", 0.9101, 0.8169, 0.4604], ["Ti", 0.9907, 0.1048, 0.8129], ["Ti", 0.3676, 0.6656, 0.5017], ["Sc", 0.3829, 0.1692, 0.5114], ["Sc", 0.0941, 0.9166, 0.5915], ["O", 0.2664, 0.109, 0.6753], ["O", 0.6754, 0.0593, 0.7173], ["O", 0.6288, 0.003, 0.396], ["O", 0.6355, 0.124, 0.881], ["Sc", 0.9871, 0.2373, 0.689], ["Sc", 0.3075, 0.864, 0.5358], ["O", 0.7269, 0.6741, 0.4879], ["O", 0.583, 0.1302, 0.6301], ["Sc", 0.1925, 0.5862, 0.7673], ["O", 0.5482, 0.3573, 0.4899], ["O", 0.283, 0.6772, 0.5644], ["O", 0.6187, 0.7303, 0.8053], ["O", 0.8122, 0.9774, 0.8548], ["O", 0.5018, 0.6614, 0.5317], ["Sc", 0.9882, 0.7166, 0.7176], ["Sc", 0.7319, 0.2575, 0.3713], ["O", 0.6362, 0.9429, 0.5903], ["Sc", 0.6221, 0.3501, 0.5781], ["Sc", 0.5054, 0.3501, 0.3947], ["O", 0.0748, 0.1571, 0.7381], ["Sc", 0.7921, 0.0294, 0.4378], ["O", 0.1824, 0.8688, 0.3477], ["O", 0.0188, 0.4766, 0.5643], ["O", 0.0332, 0.2375, 0.4863], ["O", 0.8237, 0.8135, 0.3779], ["Ti", 0.5136, 0.8254, 0.3986], ["Sc", 0.4642, 0.4739, 0.5307], ["O", 0.8554, 0.6016, 0.6562], ["O", 0.1543, 0.0983, 0.3146], ["Sc", 0.9225, 0.3707, 0.7773], ["Sc", 0.9644, 0.5215, 0.3858], ["Sc", 0.65, 0.675, 0.4019], ["Sc", 0.9671, 0.9746, 0.3454], ["Sc", 0.4733, 0.7534, 0.777], ["Sc", 0.7177, 0.4996, 0.7253], ["O", 0.1365, 0.7555, 0.5918], ["O", 0.8292, 0.2081, 0.4213], ["O", 0.0938, 0.6344, 0.6989], ["O", 0.441, 0.8481, 0.4827], ["Sc", 0.6506, 0.2138, 0.7101], ["Sc", 0.4105, 0.5392, 0.6802], ["Sc", 0.4906, 0.0375, 0.4279], ["O", 0.3364, 0.6671, 0.4148], ["O", 0.5477, 0.2045, 0.3902], ["O", 0.5725, 0.5404, 0.7234], ["Ti", 0.2411, 0.7204, 0.6489], ["O", 0.7761, 0.9167, 0.7284], ["O", 0.9305, 0.6462, 0.4402], ["O", 0.528, 0.7357, 0.6926], ["Ti", 0.2658, 0.2667, 0.3292], ["O", 0.8793, 0.3253, 0.6893], ["Sc", 0.2117, 0.315, 0.4628], ["Ti", 0.1314, 0.9062, 0.8428], ["O", 0.7326, 0.2422, 0.7927], ["Sc", 0.521, 0.5358, 0.809], ["O", 0.6627, 0.5175, 0.3856], ["O", 0.187, 0.3501, 0.3751], ["O", 0.3042, 0.2788, 0.5254], ["O", 0.6543, 0.1514, 0.2897], ["O", 0.441, 0.4875, 0.4243], ["O", 0.3198, 0.6742, 0.8392], ["O", 0.9947, 0.9509, 0.8055], ["Sc", 0.3934, 0.0623, 0.639], ["O", 0.7971, 0.3927, 0.4343], ["O", 0.1787, 0.7456, 0.4695], ["O", 0.2584, 0.5759, 0.6643], ["O", 0.4407, 0.2344, 0.5973], ["O", 0.4444, 0.0823, 0.7329], ["O", 0.8191, 0.7058, 0.7527], ["O", 0.7353, 0.7788, 0.6162], ["Sc", 0.0215, 0.6444, 0.5231], ["Sc", 0.9622, 0.1122, 0.556], ["O", 0.9625, 0.781, 0.5405], ["Sc", 0.896, 0.3222, 0.4963], ["O", 0.0448, 0.5226, 0.8297], ["O", 0.9786, 0.7541, 0.8589], ["O", 0.6866, 0.5909, 0.8581], ["O", 0.6919, 0.3709, 0.6624], ["O", 0.6072, 0.5078, 0.5865], ["Ti", 0.6282, 0.276, 0.8483], ["Ti", 0.7161, 0.9706, 0.6678], ["O", 0.8663, 0.0911, 0.637], ["Ti", 0.2383, 0.7595, 0.3925], ["Sc", 0.9184, 0.5676, 0.8538], ["O", 0.015, 0.8684, 0.6697], ["Sc", 0.256, 0.2469, 0.618], ["Ti", 0.6566, 0.1086, 0.5628], ["O", 0.1663, 0.0188, 0.9013], ["H", 0.7006, 0.1615, 0.2529], ["H", 0.5702, 0.0801, 0.2857], ["H", 0.1556, 0.8338, 0.3087], ["H", 0.3884, 0.4574, 0.2632], ["H", 0.5549, 0.0621, 0.897], ["H", 0.6976, 0.5261, 0.8778], ["H", 0.811, 0.9868, 0.8974], ["H", 0.3031, 0.7305, 0.8625]]}, "definitions": "The barrier for holes is the channel's valence edge less the insulator's, and that for electrons is the insulator's conduction edge less the channel's. By our own rule, the glass's valence edge passes over one filled level for every 20 anions, which in oxides usually puts it 0.2 to 0.7 eV under the highest, and with nitrogen can put it further. Its conduction edge passes over up to as many empty levels that are spread over fewer than ten atoms.", "run_times": ["r²SCAN and HSE06 on the channel in our DFT code, 2 runs (3 to 12 atoms): 17 to 235 s each on 16 vCPUs (AMD EPYC, Intel Xeon).", "melt, quench and vibrations of the glass with PET-MAD, 6 runs (104 atoms): 1,713 to 5,032 s each on 4 vCPUs (AMD EPYC).", "r²SCAN relaxation of the glass in our DFT code, 6 runs (104 atoms): 136 to 363 s each on 16 vCPUs (AMD EPYC).", "levels of the glass in our DFT code, once with HSE06 and twice with dielectric-dependent PBE0, 6 runs (104 atoms): 237 to 515 s each on 16 vCPUs (AMD EPYC, Intel Xeon).", "melt and quench of the film with PET-MAD, 16 runs (155 atoms): 1,728 to 3,609 s each on 4 vCPUs (AMD EPYC).", "relaxation of the sheet on the film with PET-MAD and D3, 16 runs (191 atoms): 370 to 751 s each on 4 vCPUs (AMD EPYC, Intel Xeon).", "r²SCAN+rVV10 relaxation of the stack in our DFT code, 16 runs (191 atoms): 115 to 387 s each on 16 vCPUs (AMD EPYC, Intel Xeon)."]}